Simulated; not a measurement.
{"film": "amorphous In–Ga oxide (In:Ga = 2:1)", "defect": "a doubly ionised oxygen vacancy", "series": "Oxygen vacancies in whole cells of amorphous In–Ga–Zn oxides, from film to film", "method": "Plane-wave PAW DFT in our DFT code, at the one k-point (¼, ¼, ¼) and at the film's own fixed lattice. r²SCAN found the structures, with the middle of a smooth cutoff at 330 eV in the searches and then at 540 eV. HSE06, DD-PBE0 and HISS are single points at those structures, at 510 eV. DD-PBE0 has 1/ε∞ = 0.259 of exact exchange, by the film's calculated ε∞, and HISS is a double range-separated hybrid. An even number of electrons was relaxed without spin, and then tested for a lower magnetic state in r²SCAN, but not in the hybrids. \"HSE06, relaxed\" has each structure converged again in HSE06. The search alone was at the k-point (½, ½, ½). A site is named by the metals about its O in the perfect film. A vacancy's site is the O's place that is left over when all O are matched to those by the least movement. The vacancy was relaxed at every O, and again with each near O halfway into it. Further starts came from a learned potential, which relaxed nine hard shakes at every O, and annealed the 16 lowest sites for 16 ps at up to 900 K. The neutral vacancy was relaxed at every O and about the lowest ionised forms, with metals drawn together, but had no anneal of its own, which may raise the level. A neutral form counts only if it keeps its electrons, though one that gives them to the conduction band may lie lower. A minimum or a hop wasn't kept if its atoms that move over 0.5 Å (16 or more, for a neutral form) form a chain across the cell, and so join their own images. A glass can relax for good when it's disturbed. So at low or limiting minima the defect was undone and the film relaxed, and any gain of over 0.05 eV was added back there, and at each minimum that is nearer to that film than to the first. That test can miss a gain, so a low site may still owe some of its depth to one. It can also find a gain that a form hadn't taken, which puts that form too high. A vacancy's O was put back in its own place and in other holes, 24 of them for the lowest sites. A minimum's chain across the cell was counted from the first film. But once the search had ended, up to two refused minima of charge +2 were tested further, if they lay over 0.05 eV under the lowest and had no chain as counted from a film that had relaxed for good. Each was kept if it stayed that low after more tests for a gain, and also after allowing for its change against plain vacancies in a cell four times as large. A gain that those tests found was also added back at any kept minimum that is nearer to its film than to every earlier one. The table's energies are r²SCAN single points at 540 eV on the search's structures. An O's lowest minimum may also be one that the search for hops came upon, and the low sites were searched hardest. The cell's lowest were relaxed again at 540 eV. A linear fit of ours, of the hybrids' energies to interatomic distances, then picked any further minima of charge +2 that a hybrid might put under the lowest, and up to three of those were converged too. One was passed over if it lay in another relaxed film, or if its own or a neighbour's undoing showed a gain in r²SCAN, or by that fit one of over half its depth in a hybrid. No value is the fit's. A formation energy has the Fermi level at the same method's conduction edge, with the atoms at rest, counts O from ½O₂ and H from ½H₂, and has Kumagai and Oba's correction for a charge's images, as the mean over the cell's converged structures at that charge. The level is the Fermi level at which the lowest forms that were found at the two charges tie, wherever they lie in the cell. It's counted from that edge, so one in the gap is negative. Lengths, charges and harmonic wavenumbers are r²SCAN's. In, Ga and Zn count as bonded to O within 2.65, 2.35 and 2.5 Å, and to H within 2.45, 2.2 and 2.25. A bond to O is broken or made if it passes that by 0.15 Å on both sides.", "film's_making": "The film is modelled by 8 cubic, periodic and stoichiometric cells of 180 atoms, with no surface and no hydrogen of their own. A learned potential cooled each from a melt, at 10 K/ps from 1,900 to 700 K, at no pressure. r²SCAN relaxed the cells to zero pressure, though a cube keeps a shear stress of about 1 GPa, and aged them: it put a vacancy (neutral, and +2) or a proton at each O, or a hydride beside each metal atom, relaxed, undid that and relaxed again, and kept any form that was over 0.04 eV lower with no O–O or metal–metal bond. A wider search can still find lower ones. A sputtered or ALD film isn't made so, and its structure may differ.", "known_errors": "In six cells of different compositions, r²SCAN's search for the ionised vacancy went on with more starts at every O, about 65% more hops and a longer anneal at 1,000 K, which lowered the lowest site in two, by 0.05 and 0.15 eV (2 and 10% of the long-range barrier). None of those cells was of lowered density. A minimum that is nearer to several relaxed films than to the first takes the greatest of their gains, which may be too much. At the search's own sites every method takes r²SCAN's gain, which the lowest has in about a third of the cells. Some of a site's depth in a hybrid may be a gain of the film's that r²SCAN lacks. The remaining tests were of defects at single sites in such films. Forms in five compositions were relaxed again in cells eight times as large, in r²SCAN at the lower cutoff and with no new search. Some bare vacancies then gave their electrons to the band, and fell by 0.4 to 1.5 eV (30% of r²SCAN's gap or more), so the small cell can hold forms that a film wouldn't. They were all three neutral ones whose filled level lay within 0.3 eV of the conduction edge, three of 13 from there to 0.7, and seven of nine at +1 within 0.6, but none of 13 deeper forms. With electrons kept at the defect, 39 levels moved by 0.05 eV (root mean square; 4% of that gap), and 81 formation energies by 0.06, but 20 others, in which more than five atoms move over 0.5 Å, by 0.18 (15%). At the same structures, 16 r²SCAN levels differed in VASP by 0.04 eV, and 40 formation energies by 0.07 (root mean squares; 3 and 5% of the gap). From each method's conduction edge, 29 levels lay on average 0.57 eV higher in r²SCAN than in the RPA with G₀W₀'s edge, and 0.40 higher in HSE06 (19 and 14% of G₀W₀'s gap). DD-PBE0's and HISS's differed from the RPA's by 2 and 5% of it (root mean squares), though their gaps are 17% wider.", "lab_check": "We found no measured thermodynamic level or formation energy of this defect in an amorphous film, so those and their trends with composition are unchecked. In crystalline ZnO, each method makes the vacancy deep, with no stable +1 charge, as is observed. Its filled level's depth there was 32% (1.0 eV) less than its absorption peak's energy in HSE06, which misses our bar of 0.8 eV, and 9 to 11% less in DD-PBE0 and HISS. With no bar set, 53 neutral vacancies' filled levels in amorphous InGaZnO₄ were compared with the mean optical depths of states in two sorts of transistor, which were put down to vacancies only by comparison with DFT. On average HSE06's were 17 and 31% too shallow, DD-PBE0's 36 and 13% too deep, and HISS's within 15%. HSE06's gap of amorphous InGaZnO₄ is 21% under measured ones, and DD-PBE0's and HISS's are 8 to 9% over.", "cell": {"name": "cell 6", "atoms": "In48 Ga24 O108", "side_Å": 13.28, "film's_density_g/cm³": 6.44, "defects_per_cm³": "4e+20"}, "table_in_r²SCAN": {"columns": "the O that was taken out and its metals; after a plain relaxation, the O whose place is vacant, the furthest move of an atom in Å and the energy; and the energy of the lowest minimum that was found with the first O's place vacant. Energies are in eV, over the table's lowest.", "rows": ["72 In4 72 0.7 2.29 2.29", "73 In3Ga 73 0.8 1.96 1.02", "74 In2Ga 74 0.7 2.74 2.02", "75 In3Ga 75 0.7 1.07 0.87", "76 InGa2 76 0.6 3.00 3.00", "77 In2Ga 77 1.3 0.57 0.45", "78 In4 154 1.6 1.48 none", "79 In2Ga 79 1.1 2.07 1.85", "80 In2Ga 80 0.8 2.42 2.39", "81 In2Ga2 81 0.8 1.10 1.10", "82 In2Ga2 82 0.9 1.40 1.40", "83 In2Ga 83 0.3 2.53 2.41", "84 In3 91 2.7 0.84 none", "85 In2Ga2 75 2.5 1.07 0.92", "86 In3Ga 86 1.3 1.43 1.08", "87 In3Ga 87 0.6 1.79 1.15", "88 In3 88 0.5 1.82 1.82", "89 In3Ga 81 2.6 1.10 3.19", "90 In3 87 2.1 1.86 1.69", "91 In4 91 1.0 0.84 0.43", "92 In2Ga 92 0.6 2.03 2.03", "93 Ga3 93 1.6 1.24 1.24", "94 InGa2 94 0.7 1.66 1.10", "95 In2Ga2 95 1.0 1.18 0.92", "96 In3Ga 96 0.7 2.60 2.16", "97 InGa2 97 0.5 3.68 3.68", "98 In4 98 0.8 1.83 1.42", "99 InGa2 99 0.7 1.98 0.76", "100 In3Ga 100 0.7 2.27 1.95", "101 In4 101 0.6 2.92 2.50", "102 In3Ga 81 2.5 1.10 1.25", "103 In3Ga 103 0.6 1.67 1.67", "104 InGa2 104 0.8 2.01 0.86", "105 In3Ga 105 0.5 2.13 2.13", "106 In2Ga 106 0.7 2.75 2.75", "107 In3Ga 81 2.0 1.10 none", "108 In3Ga 108 0.8 2.75 2.75", "109 In3Ga 109 0.5 1.43 1.43", "110 InGa2 110 0.8 1.72 1.72", "111 In2Ga2 96 1.5 2.16 2.47", "113 InGa2 113 1.1 2.66 2.66", "114 In3 114 0.9 2.37 1.40", "115 In3 75 1.8 1.04 1.25", "116 In2Ga2 116 0.5 3.36 3.36", "117 In2Ga 117 0.9 1.88 1.62", "118 In3 118 1.4 1.24 1.09", "119 In3Ga 119 0.9 1.91 1.91", "120 In2Ga 120 0.8 2.12 1.56", "121 InGa2 121 0.9 1.67 0.80", "122 In3Ga 122 1.4 0.73 0.73", "123 In4 99 2.7 1.98 3.14", "124 In4 124 0.7 1.30 1.12", "125 In2Ga2 125 0.5 1.78 1.48", "126 In4 133 2.6 0.65 none", "127 In4 91 2.1 0.84 1.63", "128 In2Ga 128 0.8 1.87 1.87", "129 In4 129 0.7 1.03 1.03", "130 In3 130 1.3 1.63 1.63", "131 In2Ga 131 1.0 1.77 1.66", "132 In2Ga 132 0.6 2.74 2.74", "133 In2Ga 133 0.8 0.65 0.00", "134 In3Ga 134 0.5 1.86 1.86", "135 InGa2 135 0.9 1.51 1.51", "136 In3 85 1.9 1.04 0.95", "137 In2Ga 137 1.1 1.59 1.36", "138 In2Ga 138 1.1 1.86 1.47", "139 In3Ga 133 1.9 0.65 2.01", "140 In2Ga 140 1.4 1.18 1.09", "141 In3 141 0.5 2.07 2.07", "142 In2Ga 142 1.0 1.97 1.97", "143 In4 143 1.2 1.98 0.90", "144 In2Ga 144 0.8 2.36 2.20", "145 In2Ga 145 1.2 1.49 1.15", "146 InGa2 146 0.4 1.83 1.83", "147 Ga3 147 1.2 1.17 0.65", "148 In2Ga2 148 1.6 1.18 1.16", "149 In2Ga 149 1.1 2.41 2.41", "150 InGa2 150 0.8 1.20 1.08", "151 Ga3 151 1.1 1.42 1.30", "152 In3 152 0.7 1.50 1.50", "153 In3 153 0.9 2.04 1.70", "154 In4 91 2.6 0.84 1.48", "155 InGa2 155 0.6 3.42 2.80", "156 In3Ga 156 0.9 2.39 2.39", "157 In3 157 1.3 2.39 2.39", "158 InGa2 158 0.5 2.53 2.53", "159 In3 148 2.5 1.30 2.50", "160 In2Ga 160 1.5 1.33 1.33", "161 In2Ga2 161 1.0 1.69 1.69", "162 In3 162 0.8 2.14 2.04", "163 In2Ga 163 1.3 2.43 2.40", "164 In2Ga2 147 2.2 1.17 none", "165 In3Ga 165 0.6 1.83 1.83", "166 In3Ga 166 0.4 1.86 1.76", "167 In2Ga 167 1.5 2.32 2.19", "168 In2Ga 168 1.2 2.08 2.08", "169 In4 169 1.0 2.06 1.77", "170 In3Ga 170 0.7 1.64 1.64", "171 In3Ga 171 0.8 2.31 2.31", "172 In2Ga 172 1.2 1.48 1.48", "173 In3Ga 173 0.8 3.30 3.30", "174 In3Ga 174 0.5 1.95 1.95", "175 In3Ga 175 0.7 2.02 1.75", "176 In2Ga2 176 1.2 2.04 1.76", "177 In2Ga 87 1.9 1.51 1.45", "178 In2Ga 178 1.0 2.25 2.25", "179 In2Ga 179 1.5 0.84 0.84"], "after_a_plain_relaxation": {"mean_eV": 1.8, "standard_deviation_eV": 0.65, "mean_by_metals_eV": {"Ga3": "1.28 at 3 sites", "In4": "1.54 at 13 sites", "In2Ga2": "1.65 at 11 sites", "In3": "1.66 at 14 sites", "In3Ga": "1.79 at 25 sites", "In2Ga": "1.90 at 28 sites", "InGa2": "2.22 at 13 sites"}}}, "O_whose_plain_relaxation_failed_or_spanned_the_cell": {"In4": 1}, "cell's_gap_eV": {"r²SCAN": 1.55, "HSE06": 2.56, "DD-PBE0": 3.34, "HISS": 3.52, "HSE06, relaxed": 2.62}, "lowest_at_charge_+2": [{"site": "O 133 (In2Ga)", "its_metals_in_the_perfect_film_(and_how_many_O_each_has)": "Ga at 1.82 Å (4 O), In at 2.11 Å (6 O), In at 2.25 Å (6 O)", "film's_change": {"furthest_move": "In by 2.05 Å", "move_over_0.5_Å": "7 In, 18 O and 1 Ga", "bonds_broken": "12 In–O and 4 Ga–O", "bonds_made": "10 In–O and 2 Ga–O"}, "atoms_within_3.5_Å_xyz": "In 0.83 -1.81 0.08; O 2.03 -0.13 -0.50; Ga 1.50 1.57 0.09; O -0.73 -1.76 -1.35; O 0.66 1.56 1.76; O -2.19 0.02 1.21; In -2.41 -0.56 -0.87; O -1.89 1.57 -1.26; O -0.77 -2.54 1.31; Ga -0.37 1.87 -2.29; O 1.07 2.54 -1.39; O 0.35 0.36 -3.07; Ga -1.84 -1.41 2.29; O 1.90 -1.79 2.07", "formation_energy_eV": {"r²SCAN": 1.27, "HSE06": 1.41, "DD-PBE0": 2.08, "HISS": 2.25, "HSE06, relaxed": 1.46}, "notes": ["Here or in a minimum beside it the film itself has relaxed for good, for which 0.17 eV, from the search, was added to every method's energy."]}], "lowest_at_charge_0,_from_224_starts": [{"site": "O 99 (InGa2)", "trapped_electrons": {"of_the_highest_filled_level": "In with 3 O has 22% (and gains 0.71 e), Ga with 4 O has 15% (and gains 0.47 e)", "closest_of_those_metals": "In–Ga at 2.60 Å, against 3.39 in the perfect film"}, "film's_change": {"furthest_move": "In by 0.63 Å", "move_over_0.5_Å": "1 In and 1 O", "bonds_made": "1 In–O"}, "atoms_within_3.5_Å_xyz": "In -0.38 0.94 1.06; Ga -0.53 0.56 -1.50; O 0.94 -0.51 -2.12; Ga 1.84 -1.31 -0.76; O 0.59 -2.42 0.10; O -1.76 -0.90 -1.90; O 1.34 0.88 2.25; O -1.76 -0.34 2.10; O 0.35 2.16 -2.11; O 3.05 -0.11 -0.06; In -0.79 -2.36 1.92; In -1.25 -2.88 -1.28; O -0.82 2.81 1.78; O -2.39 1.84 -1.77", "formation_energy_eV": {"r²SCAN": 2.49, "HSE06": 2.33, "DD-PBE0": 2.36, "HISS": 2.75, "HSE06, relaxed": 2.32}}, {"site": "O 88 (In3)", "trapped_electrons": {"of_the_highest_filled_level": "In with 3 O has 22% (and gains 0.69 e), In with 4 O has 15% (and gains 0.44 e)", "closest_of_those_metals": "In–In at 2.74 Å, against 3.67 in the perfect film"}, "film's_change": {"furthest_move": "In by 1.09 Å", "move_over_0.5_Å": "1 In", "bonds_broken": "1 In–O"}, "atoms_within_3.5_Å_xyz": "In 0.80 -0.64 -0.85; In -0.56 -0.99 1.50; O 0.67 1.41 -1.88; In -1.06 2.23 -0.75; O -0.82 2.25 1.35; O -2.33 0.68 -1.30; O 1.22 -0.69 2.67; O 2.58 -1.72 -0.35; O -1.20 -2.39 -1.60; O 2.15 2.21 0.89; O 0.95 -0.98 -2.92; O -2.68 -1.86 0.92; O -1.60 0.02 3.00", "formation_energy_eV": {"r²SCAN": 2.67, "HSE06": 2.4, "DD-PBE0": 2.43, "HISS": 2.81, "HSE06, relaxed": 2.39}}], "level_(+2/0)_from_the_conduction_edge_eV": {"r²SCAN": 0.61, "HSE06": 0.46, "DD-PBE0": 0.14, "HISS": 0.25, "HSE06, relaxed": 0.43}, "methods_agree_on_its_sign": true, "notes": ["The defect was undone at 43 minima of charge +2, and gains of up to 0.64 eV were added back at 76 of all 538."], "run_times": ["rough r²SCAN relaxations of a search, in our DFT code, 126 runs (179 atoms): 365 to 2,595 s each on 4 vCPUs (AMD EPYC, Intel Xeon).", "relaxations with a learned potential, and not DFT, 2 runs (179 atoms): 102 to 110 s each on one shared H100.", "anneals by molecular dynamics, and relaxations with a learned potential, and not DFT, 2 runs (179 atoms): 387 to 460 s each on one shared H100.", "r²SCAN single points at the search's sites, with the search for lower states, in our DFT code, 7 runs (179 atoms): 55 to 122 s each on one H100.", "r²SCAN relaxation and single point, in our DFT code, 4 runs (179 to 180 atoms): 166 to 887 s each on 8 vCPUs (AMD EPYC, Intel Xeon).", "single points in HSE06, DD-PBE0, HISS, with the search for lower states, in our DFT code, 17 runs (179 atoms): 40 to 91 s each on one H100.", "HSE06 relaxation and single point, in our DFT code, 3 runs (179 atoms): 24 to 31 s each on one H100.", "single points in HSE06, DD-PBE0, HISS, with the search for lower states, in our DFT code (180 atoms): 38 s on one H200.", "HSE06 relaxation and single point, in our DFT code (180 atoms): 20 s on one H200.", "rough r²SCAN relaxations of a search, in our DFT code (180 atoms): 60 s on 8 vCPUs (AMD EPYC).", "single points in r²SCAN, HSE06, DD-PBE0, HISS, with the search for lower states, in our DFT code (180 atoms): 132 s on one H200.", "single points in HSE06, with the search for lower states, in our DFT code (180 atoms): 38 s on one H200.", "the whole cell's rough r²SCAN force constants, by finite differences, in our DFT code, 15 runs (179 atoms): 141 to 184 s each on one H100.", "r²SCAN saddle search and single point, in our DFT code, 14 runs (179 atoms): 218 to 1,029 s each on 8 vCPUs (AMD EPYC, Intel Xeon).", "HSE06 saddle search and single point, in our DFT code, 14 runs (179 atoms): 29 to 44 s each on one H100.", "the molecule O₂ in each method, in our DFT code (2 atoms): 82 s on one H200."]}